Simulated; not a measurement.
{"formula": "TiH2", "space_group": "Fm-3m", "property": "magnetic ground state among collinear orders", "method": {"name": "r²SCAN", "program": "dft", "known_error": "On metals with no moment on V to Ni or in an f shell in our tests, it told rightly whether a magnet has a net moment or is an antiferromagnet in 4 of 7, gave moments to 7 of 18 that have no magnetic order, and made weak magnets' moments several times too large. Its competing phases and elements may have used any of our builds. Put on one zero, their energies agreed within 0.13 meV per atom in nine of ten, but about one magnetic run in fifty ended in another state."}, "notes": ["The moments are spins alone, and a site's is that within a sphere whose radius is about 0.4 of its atom's shortest bond.", "The polarisation is averaged over about 0.1 eV."], "caution": "Some of these results are doubtful; see the notes after them.", "structure": {"cell": {"a": 4.405}, "sites": [["Ti", "4a", 0, 0, 0], ["H", "8c", 0.25, 0.25, 0.25]], "relaxed_in": "r²SCAN", "starting_structure": "a calculated one from the Materials Project"}, "values": {"magnetic_order": "ferromagnetic", "kind_of_order_is_decided_in_this_method": false, "net_moment_μB_per_formula_unit": 0.22, "magnetisation_T": 0.12, "site_moments_μB": {"Ti": 0.14}, "spin_polarisation_at_fermi_level_percent": 11, "list_of_orders": [{"order": "parallel spins", "energy_meV_per_magnetic_atom": 0}, {"order": "no moments", "energy_meV_per_magnetic_atom": 2.5}]}, "ground_state": {"method": "r²SCAN", "program": "dft", "energy_above_hull_meV_per_atom": 0}, "notes_on_the_results": {"notes": ["By their coarse meshes of k-points, the list's energies can be several meV off.", "The magnetic order is undecided, since the lowest states are too close to rank with confidence. The values are for one of them. DFT often gives a metal weak moments that the real one lacks, so this one's may not be real.", "This is the lowest state found from four collinear starts. The list's distances and energies, per Ti, are from rougher runs with fewer k-points, on the structure relaxed from parallel spins. With the two compared states relaxed and with the full k-points, the best other state lies 2.1 meV per Ti higher."]}}